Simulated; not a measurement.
{"material": "monolayer HfSe₂ on Ti₂CCl₂", "family": "contacts to monolayer semiconductors", "design": {"channel": "HfSe2", "contact": "Ti2CCl2", "face": null}, "system": "monolayer HfSe₂ on Ti₂CCl₂", "channel": "HfSe₂", "contact": "Ti₂CCl₂", "contact_structure": "chlorine-ended MXene", "contact_face": "(0001)", "method": "One unstrained sheet on a slab of the contact, relaxed in r²SCAN+rVV10 by our DFT code, with 0.1 eV of Gaussian smearing, from a structure that the learned potential PET-MAD had chosen and relaxed. The free sheet's HSE06 band edges, with spin–orbit shifts from r²SCAN in VASP, are placed by the electrostatic potential at the sheet's innermost atoms. The values are the cells' weighted mean.", "check_against_measurements": {"summary": "Against published spectra of 18 monolayers on clean conductors (such as those of Bruix et al.), hole barriers were 0.20 eV off (root mean square, and 0.64 at worst), and the change from one channel to another 0.13 eV off, while three monolayer transistors' electron barriers (Xing et al. and Liu et al.) were 0.16 to 0.63 eV under the calculated ones. The change from one contact to another is much less sure: in those spectra it was 0.23 eV off, no better than predicting no change (0.20), and in devices, mostly of thicker flakes that were calculated as one sheet, it was 0.34 eV off against 0.42, a gain that rests on one laboratory's series, with only 5 of 14 large calculated changes measured at half their size or more. One more measured contact gave no result, as its relaxation didn't settle. A later comparison, with one spectrum each of MoSSe, WSSe, PtTe₂, phosphorene, arsenene and PbI₂ (such as that of Sakano et al.), was worse: their hole barriers were 0.38 eV off (0.73 for phosphorene), and a change of channel 0.41 eV, against 0.73 for predicting none. Beyond those, only the dichalcogenides of Mo and W, PtSe₂, InSe and GaSe were compared. The other properties, the metallic compounds and most of the other contacts weren't.", "properties": {"electron barrier": {"bar": "missed, with an error of 0.23 eV in a change of contact in spectra, against 0.20 for predicting no change, though it met the bar in devices and, over all the spectra, for a change of channel", "least_change_taken_as_resolved": "0.45 eV"}, "hole barrier": {"bar": "missed, with an error of 0.23 eV in a change of contact in spectra, against 0.20 for predicting no change, though it met the bar in devices and, over all the spectra, for a change of channel", "least_change_taken_as_resolved": "0.45 eV"}}, "failed": {"a barrier's change between two contacts, against spectra": "an error in a change of 0.23 eV, against a bar of 0.40 and 0.20 for predicting no change, though it beat that against devices"}}, "limits": "This is an ideal, clean and static contact to an undoped sheet, unlike a metal that is evaporated straight onto one. The free sheet's edges are moved rigidly, which leaves out the contact's screening of the gap and the mixing of their states. Barriers read from transistors can be far lower. Only pure Fe, Co and Ni have spin, and no charge density wave is looked for, though a contact's free top layer can relax into one. The sheet can shift one thin slab's work function by up to about 0.3 eV.", "definitions": "The electron barrier is the sheet's conduction edge less the Fermi level, and the hole barrier the Fermi level less its valence edge. The spacing is between the two facing planes of atoms. The work of separation parts the two without letting either relax.", "free_sheet": {"structure": "1T", "lattice_A": [3.754, 3.754], "ionisation_energy_eV": 5.908, "electron_affinity_eV": 4.772}, "values": {"electron_barrier_eV": 0.245, "hole_barrier_eV": 0.891, "work_function_of_slab_underside_eV": 4.626, "vacuum_level_change_on_adding_sheet_eV": 0.387, "rigid_work_of_separation_J_per_m2": 0.24, "spacing_between_outer_planes_A": 3.386}, "cells": [{"contact_thickness": "2 layers", "contact_strains": [0.0114, 0.0114], "area_A2": 36.62, "weight": 0.713, "values": {"electron_barrier_eV": 0.254, "hole_barrier_eV": 0.882, "work_function_of_slab_underside_eV": 4.698, "vacuum_level_change_on_adding_sheet_eV": 0.326, "rigid_work_of_separation_J_per_m2": 0.234, "spacing_between_outer_planes_A": 3.387}, "largest_force_eV_per_A": 0.012, "structure_from_learned_potential": {"cell_A": [[-0.0, 6.503, 0.0], [-5.632, -3.251, 0.0], [0.0, 0.0, 34.795]], "symbols": ["Hf", "Se", "Se", "Hf", "Se", "Se", "Hf", "Se", "Se", "Cl", "Cl", "Cl", "Cl", "Ti", "Ti", "Ti", "Ti", "C", "C", "C", "C", "Ti", "Ti", "Ti", "Ti", "Cl", "Cl", "Cl", "Cl", "Cl", "Cl", "Cl", "Cl", "Ti", "Ti", "Ti", "Ti", "C", "C", "C", "C", "Ti", "Ti", "Ti", "Ti", "Cl", "Cl", "Cl", "Cl"], "positions_A": [[-5.826, 0.547, 26.25], [-5.826, 2.725, 27.794], [-3.954, 1.634, 24.687], [-2.073, 0.551, 26.24], [-2.076, 2.722, 27.794], [-0.196, 1.639, 24.684], [-3.952, 3.8, 26.237], [-3.946, 5.971, 27.794], [-2.064, 4.887, 24.695], [-0.004, 3.257, 21.253], [-2.812, 1.626, 21.245], [-0.005, -0.004, 21.254], [-2.828, -1.625, 21.238], [-0.94, 4.879, 19.599], [-3.758, 3.251, 19.597], [-0.938, 1.628, 19.6], [-3.758, 0.004, 19.597], [-1.877, 3.252, 18.494], [-4.693, 1.627, 18.492], [-1.877, 0.001, 18.494], [-4.692, -1.625, 18.493], [0.0, 3.255, 17.39], [-2.815, 1.629, 17.389], [-0.0, 0.004, 17.39], [-2.816, -1.622, 17.389], [-0.939, 4.877, 15.74], [-3.754, 3.252, 15.74], [-0.939, 1.626, 15.74], [-3.754, 0.0, 15.74], [0.0, 3.252, 12.518], [-2.816, 1.626, 12.518], [0.0, 0.0, 12.518], [-2.816, -1.626, 12.518], [-0.939, 4.877, 10.862], [-3.754, 3.252, 10.862], [-0.939, 1.626, 10.862], [-3.754, 0.0, 10.862], [-1.877, 3.252, 9.759], [-4.693, 1.626, 9.759], [-1.877, 0.0, 9.759], [-4.693, -1.626, 9.759], [0.0, 3.252, 8.655], [-2.816, 1.626, 8.655], [0.0, 0.0, 8.655], [-2.816, -1.626, 8.655], [-0.939, 4.877, 7.0], [-3.754, 3.252, 7.0], [-0.939, 1.626, 7.0], [-3.754, 0.0, 7.0]]}, "structure_after_dft": {"cell_A": [[-0.0, 6.503, 0.0], [-5.632, -3.251, 0.0], [0.0, 0.0, 34.795]], "symbols": ["Hf", "Se", "Se", "Hf", "Se", "Se", "Hf", "Se", "Se", "Cl", "Cl", "Cl", "Cl", "Ti", "Ti", "Ti", "Ti", "C", "C", "C", "C", "Ti", "Ti", "Ti", "Ti", "Cl", "Cl", "Cl", "Cl", "Cl", "Cl", "Cl", "Cl", "Ti", "Ti", "Ti", "Ti", "C", "C", "C", "C", "Ti", "Ti", "Ti", "Ti", "Cl", "Cl", "Cl", "Cl"], "positions_A": [[-5.821, 0.552, 26.132], [-5.821, 2.724, 27.681], [-3.951, 1.635, 24.564], [-2.067, 0.554, 26.12], [-2.071, 2.718, 27.68], [-0.191, 1.639, 24.56], [-3.946, 3.804, 26.117], [-3.942, 5.969, 27.68], [-2.06, 4.887, 24.57], [-0.0, 3.256, 21.184], [-2.807, 1.626, 21.176], [-0.0, -0.005, 21.185], [-2.824, -1.626, 21.168], [-0.939, 4.877, 19.521], [-3.756, 3.25, 19.52], [-0.936, 1.626, 19.522], [-3.756, 0.002, 19.52], [-1.877, 3.251, 18.441], [-4.694, 1.626, 18.44], [-1.877, 0.0, 18.441], [-4.693, -1.626, 18.44], [-0.0, 3.252, 17.362], [-2.816, 1.626, 17.362], [-0.0, -0.0, 17.362], [-2.816, -1.626, 17.362], [-0.939, 4.877, 15.702], [-3.754, 3.252, 15.702], [-0.939, 1.626, 15.702], [-3.754, 0.0, 15.702], [0.0, 3.252, 12.601], [-2.816, 1.626, 12.601], [0.0, 0.0, 12.601], [-2.816, -1.626, 12.601], [-0.939, 4.877, 10.941], [-3.754, 3.252, 10.941], [-0.939, 1.626, 10.941], [-3.754, 0.0, 10.941], [-1.877, 3.252, 9.862], [-4.693, 1.626, 9.862], [-1.877, 0.0, 9.862], [-4.693, -1.626, 9.862], [0.0, 3.252, 8.783], [-2.816, 1.626, 8.783], [0.0, 0.0, 8.783], [-2.816, -1.626, 8.783], [-0.939, 4.877, 7.122], [-3.754, 3.252, 7.122], [-0.939, 1.626, 7.122], [-3.754, 0.0, 7.122]]}}, {"contact_thickness": "2 layers", "contact_strains": [-0.0283, -0.0283], "area_A2": 109.87, "weight": 0.287, "values": {"electron_barrier_eV": 0.223, "hole_barrier_eV": 0.913, "work_function_of_slab_underside_eV": 4.448, "vacuum_level_change_on_adding_sheet_eV": 0.537, "rigid_work_of_separation_J_per_m2": 0.252, "spacing_between_outer_planes_A": 3.385}, "largest_force_eV_per_A": 0.008, "structure_from_learned_potential": {"cell_A": [[11.263, 0.0, 0.0], [-5.632, 9.754, 0.0], [0.0, 0.0, 35.077]], "symbols": ["Hf", "Se", "Se", "Hf", "Se", "Se", "Hf", "Se", "Se", "Hf", "Se", "Se", "Hf", "Se", "Se", "Hf", "Se", "Se", "Hf", "Se", "Se", "Hf", "Se", "Se", "Hf", "Se", "Se", "Cl", "Cl", "Cl", "Cl", "Cl", "Cl", "Cl", "Cl", "Cl", "Cl", "Cl", "Cl", "Cl", "Ti", "Ti", "Ti", "Ti", "Ti", "Ti", "Ti", "Ti", "Ti", "Ti", "Ti", "Ti", "Ti", "C", "C", "C", "C", "C", "C", "C", "C", "C", "C", "C", "C", "C", "Ti", "Ti", "Ti", "Ti", "Ti", "Ti", "Ti", "Ti", "Ti", "Ti", "Ti", "Ti", "Ti", "Cl", "Cl", "Cl", "Cl", "Cl", "Cl", "Cl", "Cl", "Cl", "Cl", "Cl", "Cl", "Cl", "Cl", "Cl", "Cl", "Cl", "Cl", "Cl", "Cl", "Cl", "Cl", "Cl", "Cl", "Cl", "Cl", "Ti", "Ti", "Ti", "Ti", "Ti", "Ti", "Ti", "Ti", "Ti", "Ti", "Ti", "Ti", "Ti", "C", "C", "C", "C", "C", "C", "C", "C", "C", "C", "C", "C", "C", "Ti", "Ti", "Ti", "Ti", "Ti", "Ti", "Ti", "Ti", "Ti", "Ti", "Ti", "Ti", "Ti", "Cl", "Cl", "Cl", "Cl", "Cl", "Cl", "Cl", "Cl", "Cl", "Cl", "Cl", "Cl", "Cl"], "positions_A": [[5.666, 9.709, 26.526], [5.668, 11.882, 28.077], [7.54, 10.798, 24.97], [3.792, 12.958, 26.522], [3.793, 15.133, 28.07], [5.67, 14.046, 24.962], [1.914, 16.211, 26.522], [1.912, 18.382, 28.076], [3.788, 17.298, 24.962], [9.417, 9.708, 26.524], [9.419, 11.881, 28.076], [11.293, 10.794, 24.976], [7.542, 12.962, 26.524], [7.542, 15.136, 28.072], [9.424, 14.053, 24.977], [5.666, 16.212, 26.516], [5.665, 18.382, 28.072], [7.546, 17.301, 24.962], [13.174, 9.707, 26.523], [13.178, 11.88, 28.075], [15.054, 10.791, 24.968], [11.298, 12.96, 26.528], [11.299, 15.136, 28.075], [13.181, 14.042, 24.974], [9.422, 16.216, 26.523], [9.42, 18.386, 28.077], [11.303, 17.301, 24.968], [0.001, -0.002, 21.519], [3.04, 0.748, 21.51], [0.868, 2.997, 21.515], [-1.304, 5.253, 21.518], [-3.468, 7.502, 21.516], [6.07, 1.504, 21.499], [3.901, 3.744, 21.498], [1.734, 5.996, 21.517], [-0.428, 8.255, 21.517], [9.095, 2.256, 21.511], [6.925, 4.502, 21.499], [4.761, 6.746, 21.51], [2.601, 9.005, 21.516], [6.065, 8.005, 19.83], [-2.163, 8.754, 19.829], [1.301, 1.251, 19.83], [-0.865, 3.505, 19.83], [-3.031, 5.756, 19.827], [0.87, 9.504, 19.826], [4.334, 2.0, 19.82], [2.166, 4.252, 19.826], [0.001, 6.504, 19.832], [9.532, 0.502, 19.831], [7.367, 2.754, 19.82], [5.197, 5.004, 19.82], [3.032, 7.254, 19.829], [-3.898, 9.253, 18.694], [4.767, 0.247, 18.689], [2.598, 2.499, 18.69], [0.432, 4.752, 18.693], [-1.732, 7.003, 18.693], [7.8, 1.0, 18.69], [5.632, 3.251, 18.685], [3.463, 5.502, 18.689], [1.3, 7.752, 18.693], [-0.433, 1.751, 18.695], [8.666, 4.004, 18.69], [6.498, 6.254, 18.69], [4.332, 8.504, 18.694], [-0.002, 0.001, 17.559], [3.03, 0.75, 17.556], [0.864, 3.002, 17.558], [-1.3, 5.255, 17.558], [-3.467, 7.506, 17.558], [6.065, 1.501, 17.554], [3.896, 3.753, 17.554], [1.73, 6.004, 17.557], [-0.434, 8.254, 17.558], [9.098, 2.253, 17.557], [6.931, 4.505, 17.554], [4.763, 6.756, 17.556], [2.599, 9.005, 17.558], [6.065, 8.004, 15.869], [-2.166, 8.754, 15.869], [1.3, 1.251, 15.869], [-0.866, 3.502, 15.869], [-3.032, 5.753, 15.869], [0.866, 9.504, 15.869], [4.332, 2.001, 15.869], [2.166, 4.252, 15.869], [0.0, 6.503, 15.869], [9.531, 0.5, 15.869], [7.364, 2.751, 15.869], [5.198, 5.002, 15.869], [3.032, 7.253, 15.869], [0.0, 0.0, 12.65], [3.032, 0.75, 12.65], [0.866, 3.001, 12.65], [-1.3, 5.252, 12.65], [-3.466, 7.503, 12.65], [6.065, 1.501, 12.65], [3.899, 3.752, 12.65], [1.733, 6.003, 12.65], [-0.433, 8.254, 12.65], [9.097, 2.251, 12.65], [6.931, 4.502, 12.65], [4.765, 6.753, 12.65], [2.599, 9.004, 12.65], [6.065, 8.004, 10.96], [-2.166, 8.754, 10.96], [1.3, 1.251, 10.96], [-0.866, 3.502, 10.96], [-3.032, 5.753, 10.96], [0.866, 9.504, 10.96], [4.332, 2.001, 10.96], [2.166, 4.252, 10.96], [0.0, 6.503, 10.96], [9.531, 0.5, 10.96], [7.364, 2.751, 10.96], [5.198, 5.002, 10.96], [3.032, 7.253, 10.96], [-3.899, 9.254, 9.825], [4.765, 0.25, 9.825], [2.599, 2.501, 9.825], [0.433, 4.752, 9.825], [-1.733, 7.003, 9.825], [7.798, 1.0, 9.825], [5.632, 3.252, 9.825], [3.466, 5.502, 9.825], [1.3, 7.754, 9.825], [-0.433, 1.751, 9.825], [8.664, 4.002, 9.825], [6.498, 6.253, 9.825], [4.332, 8.504, 9.825], [0.0, 0.0, 8.691], [3.032, 0.75, 8.691], [0.866, 3.001, 8.691], [-1.3, 5.252, 8.691], [-3.466, 7.503, 8.691], [6.065, 1.501, 8.691], [3.899, 3.752, 8.691], [1.733, 6.003, 8.691], [-0.433, 8.254, 8.691], [9.097, 2.251, 8.691], [6.931, 4.502, 8.691], [4.765, 6.753, 8.691], [2.599, 9.004, 8.691], [6.065, 8.004, 7.0], [-2.166, 8.754, 7.0], [1.3, 1.251, 7.0], [-0.866, 3.502, 7.0], [-3.032, 5.753, 7.0], [0.866, 9.504, 7.0], [4.332, 2.001, 7.0], [2.166, 4.252, 7.0], [0.0, 6.503, 7.0], [9.531, 0.5, 7.0], [7.364, 2.751, 7.0], [5.198, 5.002, 7.0], [3.032, 7.253, 7.0]]}, "structure_after_dft": {"cell_A": [[11.263, 0.0, 0.0], [-5.632, 9.754, 0.0], [0.0, 0.0, 35.077]], "symbols": ["Hf", "Se", "Se", "Hf", "Se", "Se", "Hf", "Se", "Se", "Hf", "Se", "Se", "Hf", "Se", "Se", "Hf", "Se", "Se", "Hf", "Se", "Se", "Hf", "Se", "Se", "Hf", "Se", "Se", "Cl", "Cl", "Cl", "Cl", "Cl", "Cl", "Cl", "Cl", "Cl", "Cl", "Cl", "Cl", "Cl", "Ti", "Ti", "Ti", "Ti", "Ti", "Ti", "Ti", "Ti", "Ti", "Ti", "Ti", "Ti", "Ti", "C", "C", "C", "C", "C", "C", "C", "C", "C", "C", "C", "C", "C", "Ti", "Ti", "Ti", "Ti", "Ti", "Ti", "Ti", "Ti", "Ti", "Ti", "Ti", "Ti", "Ti", "Cl", "Cl", "Cl", "Cl", "Cl", "Cl", "Cl", "Cl", "Cl", "Cl", "Cl", "Cl", "Cl", "Cl", "Cl", "Cl", "Cl", "Cl", "Cl", "Cl", "Cl", "Cl", "Cl", "Cl", "Cl", "Cl", "Ti", "Ti", "Ti", "Ti", "Ti", "Ti", "Ti", "Ti", "Ti", "Ti", "Ti", "Ti", "Ti", "C", "C", "C", "C", "C", "C", "C", "C", "C", "C", "C", "C", "C", "Ti", "Ti", "Ti", "Ti", "Ti", "Ti", "Ti", "Ti", "Ti", "Ti", "Ti", "Ti", "Ti", "Cl", "Cl", "Cl", "Cl", "Cl", "Cl", "Cl", "Cl", "Cl", "Cl", "Cl", "Cl", "Cl"], "positions_A": [[5.67, 9.713, 26.394], [5.671, 11.882, 27.949], [7.541, 10.8, 24.83], [3.796, 12.963, 26.391], [3.797, 15.133, 27.943], [5.671, 14.047, 24.823], [1.917, 16.216, 26.39], [1.915, 18.382, 27.948], [3.79, 17.3, 24.823], [9.421, 9.712, 26.391], [9.421, 11.88, 27.948], [11.295, 10.795, 24.838], [7.546, 12.967, 26.391], [7.544, 15.136, 27.943], [9.426, 14.055, 24.839], [5.67, 16.217, 26.381], [5.668, 18.38, 27.943], [7.549, 17.303, 24.824], [13.178, 9.712, 26.391], [13.181, 11.879, 27.948], [15.057, 10.791, 24.829], [11.302, 12.965, 26.398], [11.302, 15.135, 27.948], [13.183, 14.043, 24.837], [9.424, 16.22, 26.392], [9.423, 18.385, 27.949], [11.306, 17.304, 24.83], [0.0, -0.0, 21.457], [3.041, 0.749, 21.443], [0.869, 2.998, 21.451], [-1.304, 5.255, 21.454], [-3.469, 7.504, 21.452], [6.07, 1.507, 21.429], [3.901, 3.744, 21.428], [1.733, 5.997, 21.452], [-0.428, 8.257, 21.452], [9.095, 2.259, 21.446], [6.923, 4.504, 21.43], [4.76, 6.747, 21.444], [2.601, 9.008, 21.452], [6.064, 8.004, 19.758], [-2.165, 8.753, 19.757], [1.3, 1.25, 19.758], [-0.866, 3.503, 19.757], [-3.033, 5.754, 19.754], [0.868, 9.504, 19.754], [4.334, 2.0, 19.746], [2.165, 4.25, 19.753], [0.0, 6.503, 19.759], [9.531, 0.501, 19.758], [7.365, 2.753, 19.747], [5.197, 5.002, 19.747], [3.031, 7.253, 19.757], [-3.899, 9.254, 18.647], [4.767, 0.248, 18.642], [2.598, 2.5, 18.642], [0.432, 4.753, 18.646], [-1.732, 7.004, 18.646], [7.8, 1.0, 18.643], [5.632, 3.252, 18.637], [3.463, 5.503, 18.642], [1.3, 7.753, 18.646], [-0.433, 1.751, 18.648], [8.666, 4.004, 18.643], [6.498, 6.255, 18.643], [4.332, 8.504, 18.648], [0.0, 0.0, 17.539], [3.032, 0.749, 17.536], [0.866, 3.001, 17.538], [-1.299, 5.253, 17.538], [-3.465, 7.504, 17.538], [6.066, 1.5, 17.534], [3.897, 3.752, 17.534], [1.732, 6.003, 17.538], [-0.433, 8.252, 17.538], [9.099, 2.251, 17.537], [6.932, 4.504, 17.534], [4.764, 6.755, 17.537], [2.6, 9.004, 17.538], [6.065, 8.004, 15.841], [-2.166, 8.754, 15.841], [1.3, 1.251, 15.841], [-0.866, 3.502, 15.841], [-3.032, 5.753, 15.841], [0.866, 9.504, 15.841], [4.332, 2.001, 15.841], [2.166, 4.252, 15.841], [0.0, 6.503, 15.841], [9.531, 0.5, 15.841], [7.364, 2.751, 15.841], [5.198, 5.002, 15.841], [3.032, 7.253, 15.841], [0.0, 0.0, 12.727], [3.032, 0.75, 12.727], [0.866, 3.001, 12.727], [-1.3, 5.252, 12.727], [-3.466, 7.503, 12.727], [6.065, 1.501, 12.727], [3.899, 3.752, 12.727], [1.733, 6.003, 12.727], [-0.433, 8.254, 12.727], [9.097, 2.251, 12.727], [6.931, 4.502, 12.727], [4.765, 6.753, 12.727], [2.599, 9.004, 12.727], [6.065, 8.004, 11.032], [-2.166, 8.754, 11.032], [1.3, 1.251, 11.032], [-0.866, 3.502, 11.032], [-3.032, 5.753, 11.032], [0.866, 9.504, 11.032], [4.332, 2.001, 11.032], [2.166, 4.252, 11.032], [0.0, 6.503, 11.032], [9.531, 0.5, 11.032], [7.364, 2.751, 11.032], [5.198, 5.002, 11.032], [3.032, 7.253, 11.032], [-3.899, 9.254, 9.924], [4.765, 0.25, 9.924], [2.599, 2.501, 9.924], [0.433, 4.752, 9.924], [-1.733, 7.003, 9.924], [7.798, 1.0, 9.924], [5.632, 3.252, 9.924], [3.466, 5.502, 9.924], [1.3, 7.754, 9.924], [-0.433, 1.751, 9.924], [8.664, 4.002, 9.924], [6.498, 6.253, 9.924], [4.332, 8.504, 9.924], [0.0, 0.0, 8.817], [3.032, 0.75, 8.817], [0.866, 3.001, 8.817], [-1.3, 5.252, 8.817], [-3.466, 7.503, 8.817], [6.065, 1.501, 8.817], [3.899, 3.752, 8.817], [1.733, 6.003, 8.817], [-0.433, 8.254, 8.817], [9.097, 2.251, 8.817], [6.931, 4.502, 8.817], [4.765, 6.753, 8.817], [2.599, 9.004, 8.817], [6.065, 8.004, 7.12], [-2.166, 8.754, 7.12], [1.3, 1.251, 7.12], [-0.866, 3.502, 7.12], [-3.032, 5.753, 7.12], [0.866, 9.504, 7.12], [4.332, 2.001, 7.12], [2.166, 4.252, 7.12], [0.0, 6.503, 7.12], [9.531, 0.5, 7.12], [7.364, 2.751, 7.12], [5.198, 5.002, 7.12], [3.032, 7.253, 7.12]]}}], "notes_on_the_results": {"notes": ["in the slab's own method the sheet's conduction edge lies at +0.08 eV from the Fermi level, so with 0.1 eV of smearing electrons enter that band and hold the Fermi level there; the electron barrier uses HSE06's edge with its spin–orbit shift, which lies at +0.17 eV from that one"]}, "run_times": ["starting structure from the learned potential PET-MAD, 2 runs (49 to 157 atoms): 22 to 43 s each on 16 vCPUs (AMD EPYC).", "r²SCAN+rVV10 relaxation in our DFT code (49 atoms): 325 s on 16 vCPUs (Intel Xeon).", "r²SCAN+rVV10 single point in our DFT code (49 atoms): 219 s on 16 vCPUs (AMD EPYC).", "r²SCAN+rVV10 single points on the whole and its two parts in our DFT code (49 atoms): 105 s on 16 vCPUs (Intel Xeon).", "r²SCAN+rVV10 relaxation in our DFT code (157 atoms): 691 s on 60 vCPUs (AMD EPYC).", "r²SCAN+rVV10 single point in our DFT code (157 atoms): 675 s on 60 vCPUs (AMD EPYC).", "r²SCAN+rVV10 single points on the whole and its two parts in our DFT code (157 atoms): 316 s on 60 vCPUs (AMD EPYC)."]}